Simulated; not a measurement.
{"formula": "CuInTeS", "space_group": "I2_12_12_1", "property": "Seebeck coefficient against doping and temperature", "of": {"carriers": "holes"}, "method": {"name": "Boltzmann equation at a constant relaxation time, on r²SCAN's bands with spin–orbit coupling and without rVV10", "program": "The DFT code and BoltzTraP2 26.3.1", "known_error": "In our tests on six undoped semimetals at 300 K, it had the wrong sign in four, and missed the measured coefficients by 9 to 177 μV/K. In later tests with the DFT code on ScAs and WSi₂, whose bands overlap by over 1 eV, it had the right signs, and missed their small coefficients by up to 7 μV/K. In our tests on 18 doped crystals with gaps under 1 eV in r²SCAN, it missed 76 measured coefficients by 24 μV/K in the median, and nine in ten by under 100."}, "notes": ["BoltzTraP2 interpolated the bands from 173 k-points that symmetry leaves distinct, and misses further points near the edges by about 2 meV.", "The undoped values hang on the gap, and the coefficient above all on the assumption that electrons and holes have the same relaxation time. At 300 K they hold only for a perfect crystal, since a real one's defects can outnumber so few carriers.", "Each mass is that of one parabolic band with as many holes and the same conductivity or Seebeck coefficient. Those are of the holes alone, and count the undoped crystal's own among them.", "The values without an axis are for grains of all orientations side by side.", "While one sign of carrier conducts, the coefficient depends on how the relaxation time changes with energy, and not on its length. The second set of values has scattering in proportion to the density of states, which in doped crystals missed measurements by more, nearly always falling short, and sometimes had the wrong sign.", "Doping only moves the Fermi level in the static crystal's bands, which is crude at 10²¹ per cm³. Phonon drag and polarons are left out, and whether the crystal can be so doped or so heated isn't calculated.", "The remaining notes are on the crystal's structure and ground state.", "The ground state's two gaps alone don't show whether spin–orbit coupling has inverted the bands.", "r²SCAN+rVV10 puts Cu's and Ag's filled d levels too high, so such a compound's gap is typically 0.6 to 1.1 eV too narrow, and can close."], "caution": "Some of these results are doubtful; see the notes after them.", "values": {"net_doping_per_cm3": [1e+18, 1e+19, 1e+20, 1e+21], "seebeck_coefficient_microvolt_per_K": {"300 K": [369, 259, 132, 62], "600 K": [-87, 255, 233, 113], "900 K": [-85, 16, 278, 150]}, "seebeck_coefficient_with_scattering_by_density_of_states_microvolt_per_K": {"300 K": [-163, 97, 47, 11], "600 K": [-140, -204, 21, 27], "900 K": [-88, -118, -151, 27]}, "seebeck_coefficient_by_axis_microvolt_per_K": {"a": {"300 K": [348, 232, 129, 66], "600 K": [-81, 254, 234, 119], "900 K": [-77, 26, 283, 154]}, "b": {"300 K": [379, 273, 134, 64], "600 K": [-84, 263, 237, 118], "900 K": [-81, 24, 285, 156]}, "c": {"300 K": [387, 280, 132, 54], "600 K": [-96, 249, 226, 100], "900 K": [-97, -5, 264, 136]}}, "conductivity_over_relaxation_time_1e18_per_ohm_m_s": {"300 K": [0.053, 0.45, 3.6, 28], "600 K": [0.42, 0.45, 3.2, 26], "900 K": [1.4, 1.1, 3.0, 24]}, "conductivity_over_relaxation_time_by_axis_1e18_per_ohm_m_s": {"a": {"300 K": [0.066, 0.52, 3.5, 29], "600 K": [0.43, 0.47, 3.3, 28], "900 K": [1.4, 1.2, 3.1, 26]}, "b": {"300 K": [0.05, 0.43, 3.8, 30], "600 K": [0.42, 0.46, 3.4, 29], "900 K": [1.4, 1.2, 3.2, 26]}, "c": {"300 K": [0.043, 0.38, 3.4, 24], "600 K": [0.39, 0.41, 3.0, 22], "900 K": [1.3, 1.1, 2.6, 20]}}, "undoped_seebeck_coefficient_microvolt_per_K": {"300 K": -218, "600 K": -123, "900 K": -93}, "undoped_seebeck_coefficient_with_scattering_by_density_of_states_microvolt_per_K": {"300 K": -246, "600 K": -123, "900 K": -85}, "undoped_seebeck_coefficient_by_axis_microvolt_per_K": {"a": {"300 K": -201, "600 K": -117, "900 K": -85}, "b": {"300 K": -223, "600 K": -122, "900 K": -90}, "c": {"300 K": -231, "600 K": -131, "900 K": -104}}, "undoped_conductivity_over_relaxation_time_1e18_per_ohm_m_s": {"300 K": 0.041, "600 K": 0.48, "900 K": 1.4}, "undoped_conductivity_over_relaxation_time_by_axis_1e18_per_ohm_m_s": {"a": {"300 K": 0.045, "600 K": 0.5, "900 K": 1.4}, "b": {"300 K": 0.041, "600 K": 0.49, "900 K": 1.5}, "c": {"300 K": 0.037, "600 K": 0.46, "900 K": 1.4}}, "undoped_carriers_of_each_sign_per_cm3": {"300 K": 9.1e+16, "600 K": 1.7e+18, "900 K": 6.9e+18}, "fermi_level_below_the_valence_band_top_eV": {"300 K": [-0.05, 0.01, 0.1, 0.27], "600 K": [-0.16, -0.08, 0.05, 0.25], "900 K": [-0.23, -0.18, -0.02, 0.21]}, "conductivity_mass_in_electron_masses": {"300 K": [0.58, 0.63, 0.79, 1.0], "600 K": [0.8, 0.81, 0.87, 1.1], "900 K": [0.97, 0.97, 1.0, 1.2]}, "seebeck_mass_in_electron_masses": {"300 K": [0.65, 0.73, 1.1, 2.1], "600 K": [1.2, 1.2, 1.4, 2.1], "900 K": [1.6, 1.6, 1.7, 2.0]}, "highest_power_factor_over_relaxation_time_1e10_W_per_m_K2_s": {"300 K": 11, "600 K": 34, "900 K": 53}, "doping_at_that_power_factor_per_cm3": {"300 K": 1e+21, "600 K": 1e+21, "900 K": 1e+21}, "seebeck_coefficient_at_that_power_factor_microvolt_per_K": {"300 K": 62, "600 K": 113, "900 K": 150}, "with_a_coefficient_of_at_least_100_microvolt_per_K": {"highest_power_factor_over_relaxation_time_1e10_W_per_m_K2_s": {"300 K": 7.1}, "doping_at_that_power_factor_per_cm3": {"300 K": 2e+20}, "seebeck_coefficient_at_that_power_factor_microvolt_per_K": {"300 K": 101}}, "gap_of_these_bands_eV": 0.15}, "structure": {"cell": {"a": 5.834, "b": 5.889, "c": 11.711}, "sites": [["Cu", "4c", 0, 0.25, 0.1512], ["In", "4c", 0, 0.25, 0.6344], ["Te", "4b", 0.25, 0.4557, 0], ["S", "4a", 0.2295, 0, 0.25]], "relaxed_in": "r²SCAN+rVV10", "starting_structure": "a calculated one, made by putting other elements into a structure from the Materials Project or the Crystallography Open Database and relaxing it with the learned potential PET-OMat"}, "ground_state": {"method": "r²SCAN+rVV10", "program": "dft", "energy_above_hull_meV_per_atom": 47, "magnetic_order": "none"}, "notes_on_the_results": {"notes": ["The undoped crystal's own electrons and holes change the coefficient by 10 μV/K or more up to 10¹⁸ per cm³ at 300 K, up to 10¹⁹ at 600 K and up to 10²⁰ at 900 K, and the second set's often at heavier doping and lower temperature too. Those values, of which some even have their sign reversed, hang on the gap, and on giving electrons and holes the same relaxation time. r²SCAN usually makes a gap too narrow. HSE06 gives these bands a gap of 0.71 eV.", "The bands have a gap of 0.15 eV, against a gap of 0.24 eV without spin–orbit coupling. A narrow gap or an overlap can change much with the method, and these results with it.", "Within 0.3 eV of their top, the valence bands have maxima at Γ (one valley), at Γ (one valley, 0.08 eV lower) and at Γ (one valley, 0.30 eV lower).", "The highest power factor is sought among the dopings of 10¹⁷ to 10²¹ per cm³ that give the coefficient the carriers' own sign, and leave the Fermi level within 0.5 eV of the gap. At 300, 600 and 900 K it is still rising at one of those limits. At 300 K its coefficient is under 100 μV/K in size, so the carriers' own conduction of heat would leave a poor thermoelectric."]}, "run_times": {"this_property": ["r²SCAN single point, 2 runs (8 atoms): 9 s (48 k-points) and 22 s (200 k-points) on 4 vCPUs (Intel Xeon).", "r²SCAN single point with band energies, 2 runs (8 atoms, 128 k-points): 9 s (bands at 4 k-points) and 43 s (bands at 115 k-points) on 4 vCPUs (Intel Xeon).", "r²SCAN+SOC single point with band energies, 4 runs (8 atoms, 96 k-points): from 12 s (bands at 17 k-points) to 24 s (bands at 94 k-points) on 16 vCPUs (AMD EPYC), summing to 77 s.", "BoltzTraP2, band interpolation and Boltzmann transport (8 atoms, 10 bands, 173 irreducible k-points): 11 s on 4 vCPUs (Intel Xeon).", "BoltzTraP2, band interpolation and search for valleys (8 atoms, 10 bands, 173 irreducible k-points): 11 s on 4 vCPUs (Intel Xeon).", "Together these used 28 vCPU-minutes."]}}